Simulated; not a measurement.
{"formula": "Cu3Zn4", "space_group": "P6_3/m", "property": "Bader charges", "method": {"name": "r²SCAN, with Bader's analysis of the density", "program": "our DFT code", "known_error": "In our tests on over 100 crystals, our DFT code's and VASP's mean charges of an element differed by 0.01 e in the median, and by about 0.3 e at most, in perchlorates, where our DFT code's match a calculation with all the electrons."}, "notes": ["Sites are numbered by element in the order of the structure's list, and are given only where an element's atoms differ by 0.05 e or more.", "A Bader charge is not an oxidation state: in a salt it's usually smaller, and in an alloy it also counts how the atoms share the space.", "Our own script averages the atoms' charges, and gives any maximum of the density on a bond between two like atoms of a non-metal or metalloid to those atoms.", "Electrons between the atoms, as in an electride, count as an atom's unless the density has a maximum there."], "structure": {"cell": {"a": 6.949, "c": 4.237}, "sites": [["Cu", "6h", 0.4757, 0.0965, 0.25], ["Zn", "2c", "1/3", "2/3", 0.25], ["Zn", "6h", 0.0428, 0.798, 0.25]], "relaxed_in": "r²SCAN", "starting_structure": "a calculated one from the Open Quantum Materials Database"}, "values": {"mean_charges_e": {"Cu": -0.14, "Zn": 0.11}, "charges_of_unlike_sites_e": {"Zn1": 0.18, "Zn2": 0.08}, "mean_basin_volumes_Å3": {"Cu": 12.6, "Zn": 12.7}}, "ground_state": {"method": "r²SCAN", "program": "our DFT code", "energy_above_hull_meV_per_atom": 27, "magnetic_order": "none"}, "run_times": {"this_property": ["Our DFT code, r²SCAN single point with Bader charges (14 atoms, 588 k-points): 39 s on 4 vCPUs (AMD EPYC)."]}}